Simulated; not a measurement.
{"formula": "Li2MnSnCl8", "space_group": "P2/m", "property": "magnetic ground state among collinear orders", "method": {"name": "r²SCAN+U+rVV10 (U = 1.7 eV on Mn)", "program": "dft", "known_error": "On oxides and halides with a U in our tests, it told rightly whether a magnet has a net moment or is an antiferromagnet in 158 of 184, missed measured ordered moments by 0.3 μB on average, and gave an order to 10 of 11 that really have none. Its competing phases and elements may have used any of our builds. Put on one zero, their energies agreed within 0.13 meV per atom in nine of ten, but about one magnetic run in fifty ended in another state."}, "notes": ["The moments are spins alone, and a site's is that within a sphere whose radius is about 0.4 of its atom's shortest bond.", "The values with spin–orbit coupling rest on a further run, with no atom moved and the spins started along c. All the others leave it out.", "In our tests on five chlorides and bromides, the gap in r²SCAN with a U was up to 1.5 eV too narrow."], "caution": "Some of these results are doubtful; see the notes after them.", "values": {"magnetic_order": "antiferromagnetic", "kind_of_order_is_decided_in_this_method": true, "net_moment_μB_per_formula_unit": 0.0, "site_moments_μB": {"Mn": [4.42, -4.42]}, "with_spin_orbit": {"sizes_of_spin_moments_μB": {"Mn": 4.42}}, "without_it_on_the_same_k_points": {"sizes_of_spin_moments_μB": {"Mn": 4.42}}, "list_of_orders": [{"order": "the ground state's order (spins opposed in all of the Mn–Mn pairs at 5.84 Å, none at 6.10 Å and all at 7.50 Å)", "energy_meV_per_magnetic_atom": -0.9}, {"order": "spins opposed in none of the Mn–Mn pairs at 5.84 Å, all at 6.10 Å and all at 7.50 Å", "energy_meV_per_magnetic_atom": -0.9}, {"order": "spins opposed in none of the Mn–Mn pairs at 5.84 Å, none at 6.10 Å and all at 7.50 Å", "energy_meV_per_magnetic_atom": -0.6}, {"order": "spins opposed in all of the Mn–Mn pairs at 5.84 Å, all at 6.10 Å and all at 7.50 Å", "energy_meV_per_magnetic_atom": -0.5}, {"order": "parallel spins", "energy_meV_per_magnetic_atom": 0}]}, "structure": {"cell": {"a": 5.835, "b": 7.503, "c": 6.104, "beta": 94.75}, "sites": [["Li", "2i", 0, 0.2315, 0], ["Mn", "1g", 0.5, 0, 0.5], ["Sn", "1h", 0.5, 0.5, 0.5], ["Cl", "2m", 0.228, 0, 0.1776], ["Cl", "2n", 0.2324, 0.5, 0.1711], ["Cl", "4o", 0.2758, 0.2632, 0.662]], "relaxed_in": "r²SCAN+U+rVV10 (U = 1.7 eV on Mn)", "starting_structure": "a calculated one from the Alexandria database"}, "ground_state": {"method": "r²SCAN+U+rVV10", "program": "dft", "energy_above_hull_meV_per_atom": 49}, "notes_on_the_results": {"notes": ["By their coarse meshes of k-points, the list's energies can be several meV off.", "The lowest orders that were compared lie within 1 meV per magnetic atom of each other, so in this method the crystal would order only below about 10 K, if at all, unless other pairs of spins couple more strongly.", "The crystal's strongest bonds, judged by their lengths, formed layers before its relaxation, and now form a three-dimensional network.", "Spins are opposed in all of the Mn–Mn pairs at 5.84 Å and in none at 6.10 Å. The spins form alternating (110) layers, 4.6 Å apart.", "This is the lowest state found from 12 collinear starts. The list's distances and energies, per Mn, are from rougher runs with fewer k-points, on the structure relaxed from parallel spins. With the full k-points, and relaxed only where that promised a gain, this state lies 0.9 meV per Mn below parallel spins. Relaxing this order promised next to no gain, so its structure is the one to which the parallel start relaxed. The list leaves out further states, from −0.3 up."]}}